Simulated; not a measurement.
{"formula": "ScAl3", "space_group": "Pm-3m", "property": "relaxed structure and ground state", "method": {"name": "LDA", "program": "dft", "in_general": "The crystal is relaxed with density functional theory in a plane-wave PAW code, using LDA, the local density approximation, with spin. DFT starts from a learned potential's guess (PET-MAD or PET-OMat) where that lies near the starting structure, and from the starting structure too where the guess goes far. A few collinear magnetic orders are tried wherever a moment survives, and the relaxation keeps the starting symmetry unless such an order lowers it. All this is at 0 K, for perfectly ordered crystals, without zero-point energy, spin–orbit coupling, a Hubbard U or long-range dispersion forces.", "caveats": ["Its PAW files were made for PBE, and in tests two programs' LDA formation energies typically differed by 0.01 eV per atom, and by 0.02 in oxides."]}, "structure": {"cell": {"a": 4.032}, "sites": [["Sc", "1a", 0, 0, 0], ["Al", "3c", 0, 0.5, 0.5]], "relaxed_in": "LDA", "starting_structure": "a calculated one from the Materials Project", "before_relaxation": {"space_group": "Pm-3m", "cell": {"a": 4.088}, "sites": [["Sc", "1a", 0, 0, 0], ["Al", "3c", 0, 0.5, 0.5]]}}, "values": {"volume_Å3_per_atom": 16.39, "density_g_per_cm3": 3.19, "formation_energy_eV_per_atom": -0.5, "band_gap_eV": 0.0, "magnetic_order": "none"}, "notes_on_the_results": {"notes": ["Relaxed ScAl₃: space group Pm-3m, 4 atoms in the primitive cell, 16.39 Å³ per atom, 3.19 g/cm³", "Neighbours: Sc has 12 Al at 2.85 Å [cuboctahedron]. Al has 4 Sc at 2.85 Å and 8 Al at 2.85 Å [cuboctahedron].", "Formation energy: −0.500 eV per atom, from hcp Sc (space group P6_3/mmc) and fcc Al (space group Fm-3m).", "Magnetism: no moments survive from a start with parallel spins.", "Band gap (LDA): none, so it is a metal. The density of states at the Fermi level, averaged over about 0.1 eV, is 0.31 per eV per atom."]}, "run_times": {"this_calculation": ["LDA single point, 3 runs (4 atoms): from 1 s (500 k-points, spin-polarised, light settings) to 2 s (128 k-points, spin-polarised) on 4 vCPUs (Intel Xeon), summing to 4 s.", "LDA relaxation, 2 runs (4 atoms, 4 steps): 3 s (9×9×9 k-mesh) and 8 s (3,456 k-points) on 4 vCPUs (Intel Xeon).", "LDA single point with band energies (4 atoms, 686 k-points, bands at 140 k-points): 2 s on 4 vCPUs (Intel Xeon).", "Together these used 68 vCPU-seconds."]}}